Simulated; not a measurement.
{"material": "amorphous Zn₆₅Ge₂₃Ga₁₂ oxide", "family": "amorphous oxide semiconductors", "design": {"base": "Zn", "second": "Ge", "second_percent": 23, "third": "Ga", "third_percent": 12, "fourth": null, "fourth_percent": 0}, "nominal_atomic_percent": {"Ga": 5.24, "Ge": 10.04, "O": 56.33, "Zn": 28.38}, "method": "One cell of this glass, which learned potentials quenched from the melt and DFT then relaxed. One cell's values scatter about the glass's. Springs kept the hot anions from pairing. So fast a quench leaves more disorder than a real glass has, and the composition may really crystallise or unmix. VASP then calculated the cells in r²SCAN+rVV10 at one k-point, without spin. A cell counts as relaxed if no force is over 0.15 eV/Å. A learned potential proposes how the ions follow a strain or a field, and directions in which it slides are pinned. That can leave one cell's modulus a fifth too high. The moduli are Voigt's averages, an upper bound. Neighbours are counted within 1.32 times the cation's usual distance to its three nearest anions, and their means are over the cations. The mean bond length averages each kind of bond's median. The formation energy is from the elements' crystals and molecules, whose runs had their own cutoff and k-meshes, with no correction. The electrons' responses are plain r²SCAN's. The spectrum is of independent electrons on a finer mesh, with the empty bands raised by HSE06's shift. Tauc's line is fitted where α is 30,000 to 200,000 per cm, and no gap is given where it ends well below the cells' lowest transitions. The index is at 633 nm, from ε∞ in a finite field, with that spectrum's dispersion.", "check_against_measurements": {"summary": "Against measurements on dense films and bulk glasses of oxides and oxynitrides, this method's mean error, and its root-mean-square error in a change, were: density 1% low and 5% (45 cases); Young's modulus 18% low and 21% (29 cases); index 1% high and 3% (34 cases); dielectric constant κ 3% low and 37% (76 cases); Tauc gap 13% low and 23% (31 cases, and 1 with no value). Over amorphous materials of all sorts, they were 1% high and 2% for 50 bond lengths, and 1% high and 13% for 53 coordination numbers. No formation energy or thermal conductivity was compared.", "properties": {"density": {"bar": "met", "least_change_taken_as_resolved": "12%"}, "Young's modulus": {"bar": "missed, with an error in a change of 21% (23% among films), against a bar of 11% and 64% for predicting no change", "least_change_taken_as_resolved": "26%"}, "refractive index": {"bar": "missed, with an error in a change of 4.1% among films, against a bar of 3.5% and 19% for predicting no change", "least_change_taken_as_resolved": "7%"}, "dielectric constant κ": {"bar": "missed, with an error in a change of 37% (45% among films), against a bar of 15% and 90% for predicting no change", "least_change_taken_as_resolved": "57%"}, "mean bond length": {"bar": "missed, with an error in a change of 2.7% among films, against a bar of 2% and 22% for predicting no change", "least_change_taken_as_resolved": "4%"}, "mean coordination number": {"bar": "missed, with an error in a change of 13% (15% among films), against a bar of 10% and 69% for predicting no change", "least_change_taken_as_resolved": "17%"}}}, "atoms_in_the_cell": {"Ga": 6, "Ge": 10, "O": 57, "Zn": 28}, "density_g_per_cm3": 5.045, "youngs_modulus_gpa": 85.044, "mean_coordination": 4.25, "mean_bond_length_angstrom": 1.926, "formation_energy_ev_per_atom": -1.671, "bulk_modulus_gpa": 74.298, "shear_modulus_gpa": 32.479, "failures": [], "structure_from_the_learned_potential": {"cubic_cell_side_angstrom": 10.944, "positions_angstrom": {"Ga": [[1.006, 4.196, 0.522], [2.989, 0.308, 2.405], [6.866, 1.15, 6.576], [3.052, 0.13, 9.987], [4.799, 3.42, 7.346], [10.431, 3.385, 3.281]], "Ge": [[2.731, 3.561, 2.489], [10.606, 8.096, 1.636], [8.555, 5.355, 8.922], [2.108, 1.924, 7.98], [0.538, 4.685, 8.285], [9.623, 8.05, 9.495], [7.042, 2.342, 9.487], [5.928, 4.519, 2.292], [8.079, 9.945, 2.245], [4.343, 8.378, 6.105]], "O": [[4.948, 4.674, 0.767], [2.655, 8.438, 5.679], [3.462, 1.783, 9.271], [1.235, 8.184, 2.4], [1.37, 3.308, 3.729], [2.023, 5.183, 1.83], [10.407, 3.807, 1.475], [1.944, 10.732, 3.818], [8.205, 8.968, 9.993], [3.019, 7.719, 10.487], [5.607, 3.902, 5.734], [3.138, 2.759, 6.689], [7.519, 0.374, 1.317], [1.474, 6.201, 7.982], [6.175, 5.912, 3.384], [5.595, 7.076, 10.325], [0.397, 4.326, 6.489], [4.194, 4.298, 3.224], [5.521, 1.002, 5.362], [5.473, 8.901, 4.749], [9.245, 4.47, 4.23], [4.796, 9.114, 7.58], [1.268, 3.178, 8.901], [1.828, 0.158, 8.503], [5.948, 2.038, 10.869], [8.351, 2.126, 5.91], [7.449, 4.033, 9.739], [10.896, 8.043, 10.78], [10.114, 9.323, 8.262], [7.06, 8.55, 1.89], [3.867, 7.544, 2.249], [9.78, 9.608, 2.004], [2.326, 10.687, 0.747], [8.635, 6.329, 10.477], [9.711, 6.743, 2.276], [8.357, 1.268, 9.288], [5.002, 6.725, 6.2], [10.224, 1.658, 3.818], [4.424, 4.317, 8.868], [6.104, 2.154, 7.947], [0.112, 7.41, 5.106], [9.62, 6.813, 8.227], [9.715, 4.152, 8.36], [10.536, 10.069, 5.616], [7.531, 4.215, 1.49], [4.628, 10.17, 10.227], [7.772, 10.411, 3.93], [8.285, 7.501, 5.479], [4.731, 10.568, 2.279], [3.473, 1.969, 3.007], [7.664, 10.474, 6.863], [2.402, 2.964, 0.791], [7.126, 5.751, 7.991], [6.406, 2.931, 3.213], [0.721, 1.569, 6.645], [2.631, 5.697, 4.863], [0.501, 5.283, 10.116]], "Zn": [[5.669, 0.088, 0.599], [10.015, 2.897, 6.619], [7.185, 7.715, 0.134], [9.073, 5.251, 1.156], [4.122, 6.434, 0.636], [4.108, 3.179, 10.497], [1.073, 9.128, 4.475], [1.534, 6.907, 9.784], [6.892, 6.607, 6.381], [2.346, 6.599, 3.154], [7.564, 3.554, 4.722], [1.998, 3.975, 5.518], [9.59, 6.391, 4.281], [5.568, 10.74, 3.939], [2.793, 8.826, 1.153], [9.238, 0.443, 4.929], [4.63, 5.446, 4.814], [8.353, 10.429, 8.684], [5.839, 5.368, 9.5], [1.641, 6.768, 6.164], [7.367, 2.282, 1.535], [5.609, 7.788, 3.033], [4.828, 2.506, 4.367], [1.013, 1.221, 4.637], [0.388, 10.596, 7.319], [7.345, 9.185, 5.481], [9.902, 8.24, 6.487], [4.594, 8.445, 9.335]]}}, "structure_relaxed_by_dft": {"cubic_cell_side_angstrom": 10.856, "positions_angstrom": {"Ga": [[0.99, 4.081, 0.44], [2.957, 0.305, 2.371], [6.788, 1.132, 6.564], [3.06, 0.102, 9.873], [4.765, 3.449, 7.302], [10.299, 3.338, 3.227]], "Ge": [[2.706, 3.528, 2.443], [10.551, 8.04, 1.619], [8.48, 5.3, 8.806], [2.111, 1.894, 7.882], [0.536, 4.655, 8.203], [9.528, 7.949, 9.426], [7.02, 2.335, 9.446], [5.891, 4.478, 2.303], [8.056, 9.888, 2.261], [4.264, 8.358, 6.088]], "O": [[4.93, 4.614, 0.759], [2.569, 8.444, 5.691], [3.49, 1.751, 9.137], [1.263, 8.131, 2.385], [1.335, 3.273, 3.673], [2.0, 5.125, 1.743], [10.303, 3.719, 1.409], [1.924, 10.651, 3.788], [8.14, 8.916, 9.942], [3.012, 7.661, 10.389], [5.597, 3.941, 5.695], [3.136, 2.754, 6.59], [7.515, 0.382, 1.294], [1.505, 6.154, 7.914], [6.15, 5.872, 3.409], [5.566, 7.019, 10.277], [0.379, 4.312, 6.411], [4.155, 4.283, 3.199], [5.422, 0.995, 5.372], [5.398, 8.836, 4.728], [9.146, 4.425, 4.206], [4.762, 9.13, 7.534], [1.282, 3.15, 8.826], [1.836, 0.12, 8.402], [5.912, 2.025, 10.812], [8.268, 2.11, 5.889], [7.418, 4.026, 9.723], [10.83, 7.992, 10.686], [10.048, 9.222, 8.202], [7.046, 8.481, 1.929], [3.854, 7.451, 2.241], [9.759, 9.557, 2.043], [2.302, 10.605, 0.714], [8.591, 6.323, 10.35], [9.635, 6.688, 2.229], [8.358, 1.299, 9.198], [4.87, 6.685, 6.223], [10.099, 1.605, 3.745], [4.335, 4.342, 8.816], [6.07, 2.19, 7.915], [0.09, 7.337, 5.024], [9.54, 6.733, 8.106], [9.633, 4.07, 8.286], [10.425, 9.966, 5.56], [7.507, 4.198, 1.529], [4.639, 10.068, 10.159], [7.675, 10.347, 3.932], [8.177, 7.406, 5.42], [4.695, 10.446, 2.26], [3.458, 1.955, 2.985], [7.612, 10.377, 6.835], [2.402, 2.876, 0.75], [7.032, 5.656, 7.891], [6.342, 2.881, 3.208], [0.716, 1.561, 6.573], [2.586, 5.679, 4.798], [0.454, 5.245, 10.016]], "Zn": [[5.66, 0.089, 0.609], [9.917, 2.87, 6.59], [7.124, 7.681, 0.181], [9.036, 5.205, 1.085], [4.056, 6.341, 0.628], [4.077, 3.137, 10.405], [1.026, 9.054, 4.402], [1.514, 6.867, 9.705], [6.768, 6.473, 6.261], [2.281, 6.536, 3.094], [7.472, 3.548, 4.731], [1.978, 3.955, 5.448], [9.474, 6.335, 4.217], [5.524, 10.677, 3.92], [2.855, 8.77, 1.146], [9.14, 0.451, 4.945], [4.563, 5.463, 4.763], [8.333, 10.359, 8.645], [5.801, 5.315, 9.479], [1.606, 6.735, 6.111], [7.358, 2.27, 1.565], [5.575, 7.742, 3.03], [4.751, 2.503, 4.377], [0.992, 1.232, 4.576], [0.416, 10.459, 7.23], [7.255, 9.09, 5.471], [9.8, 8.135, 6.433], [4.593, 8.354, 9.243]]}}, "run_times": ["melt and quench on the learned potential PET-MAD-S 1.6 (with VASP's single points, to correct its pressure), 6 runs (96 to 103 atoms): 1,597 to 5,072 s each on 16 vCPUs (AMD EPYC, Intel Xeon).", "r²SCAN+rVV10 relaxation in VASP, 6 runs (96 to 103 atoms): 843 to 3,485 s each on 16 vCPUs (AMD EPYC, Intel Xeon).", "r²SCAN response to a field in VASP, 4 runs (101 to 103 atoms): 2,123 to 4,440 s each on 16 vCPUs (AMD EPYC, Intel Xeon).", "r²SCAN+rVV10 force constants in VASP, 4 runs (101 to 103 atoms): 1,543 to 2,484 s each on 16 vCPUs (AMD EPYC, Intel Xeon).", "r²SCAN+rVV10 elastic constants in VASP, 6 runs (96 to 103 atoms): 2,796 to 3,679 s each on 16 vCPUs (AMD EPYC).", "HSE06 levels in VASP, 4 runs (101 to 103 atoms): 425 to 973 s each on 16 vCPUs (AMD EPYC).", "r²SCAN optical spectrum in VASP, 4 runs (101 to 103 atoms): 1,405 to 3,322 s each on 16 vCPUs (AMD EPYC, Intel Xeon)."]}